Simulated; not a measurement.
{"formula": "CaIrGa4", "space_group": "Cmcm", "property": "electric field gradients and quadrupole couplings", "method": {"name": "r²SCAN", "program": "dft", "known_error": "These runs use's own PAW data, which differ from the ground state's."}, "notes": ["The gradients are for atoms at rest. Vzz is the tensor's principal value of largest size. A coupling is the size of eQVzz/h, for the isotope's tabulated quadrupole moment Q (Stone, IAEA, INDC(NDS)-0833, 2021). A site's number counts its element's sites in the structure's order.", "Spin–orbit coupling is left out, which can move the gradients at and beside Ir. In our tests it moved some heavy elements' by next to nothing, and Bi's in Bi₂Se₃ by over half."], "caution": "Some of these results are doubtful; see the notes after them.", "structure": {"cell": {"a": 4.198, "b": 15.645, "c": 6.679}, "sites": [["Ca", "4c", 0, 0.3746, 0.25], ["Ir", "4c", 0, 0.7212, 0.25], ["Ga", "4a", 0, 0, 0], ["Ga", "4c", 0, 0.5638, 0.25], ["Ga", "8f", 0, 0.1815, 0.0493]], "relaxed_in": "r²SCAN", "starting_structure": "a calculated one from the Alexandria database"}, "values": {"sites": {"Ca": {"Vzz_1e21_V_per_m2": 2.2, "asymmetry": 0.14, "isotope": "43Ca", "quadrupole_coupling_size_MHz": 2.17, "highest_NQR_line_MHz": 0.465}, "Ir": {"Vzz_1e21_V_per_m2": 11.5, "asymmetry": 0.78, "Vzz_axis": "along c", "isotope": "191Ir", "quadrupole_coupling_size_MHz": 228, "highest_NQR_line_MHz": 125}, "Ga1": {"Vzz_1e21_V_per_m2": -5.67, "asymmetry": 0.9, "isotope": "69Ga", "quadrupole_coupling_size_MHz": 23.4, "highest_NQR_line_MHz": 13.2}, "Ga2": {"Vzz_1e21_V_per_m2": -13.4, "asymmetry": 0.03, "isotope": "69Ga", "quadrupole_coupling_size_MHz": 55.5, "highest_NQR_line_MHz": 27.7}, "Ga3": {"Vzz_1e21_V_per_m2": 6.2, "asymmetry": 0.44, "isotope": "69Ga", "quadrupole_coupling_size_MHz": 25.6, "highest_NQR_line_MHz": 13.2}}}, "ground_state": {"method": "r²SCAN", "program": "dft", "energy_above_hull_meV_per_atom": 76, "magnetic_order": "none"}, "notes_on_the_results": {"notes": ["By Löwdin's projections in the DFT code, Ir's d orbitals hold 8.15 electrons, and dxy + dx²−y² − (dxz + dyz)/2 − dz² is −0.02, with z along the axis of Vzz. These counts move charge from anions to cations, so they compare only between sites with like neighbours, and to about 0.03 electron. A positive imbalance makes Vzz more positive, but uneven p orbitals, which aren't counted, often outweigh it.", "The gradient at Ir is less sure than the known error says.", "At Ca, Ga1, Ga2 and Ga3, a coarser mesh of k-points may change the gradient by up to a quarter, or by 0.04 × 10²¹ V/m² where it is small.", "Where the asymmetry is near 1, Vzz's sign and axis say little.", "The remaining notes are on the crystal's structure and ground state.", "Another structure of this formula, one built by analogy with a form of CaIrIn₄, in space group Pmma, lies 34 meV per atom below the crystal."]}, "run_times": {"this_property": ["r²SCAN single point with electric field gradients (12 atoms, 800 k-points): 52 s on 4 vCPUs (Intel Xeon).", "r²SCAN single point with electric field gradients on a coarser k-mesh as a check (12 atoms, 384 k-points): 33 s on 4 vCPUs (Intel Xeon).", "r²SCAN single point (12 atoms, 384 k-points): 93 s on 4 vCPUs (Intel Xeon).", "Together these used 12 vCPU-minutes."]}}